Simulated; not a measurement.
{"formula": "CsNaTiTe3", "space_group": "C2/c", "property": "relaxed structure and formation energy", "method": {"name": "r²SCAN+rVV10", "program": "dft"}, "notes": ["A learned potential took the relaxation's first steps, and DFT finished it. No distortion of lower symmetry was looked for, except any that an order of spins or orbitals brings, so the crystal may be unstable against one.", "The values with spin–orbit coupling rest on a further run, with no atom moved. All the others leave it out.", "The hull is built from a list of measured and predicted phases of these elements, in the same method. Most of those were relaxed by a learned potential and then loosely by DFT, which in a few left the potential's cell as it was.", "In our tests the cohesive energies of 22 transition metals missed by 0.4 eV per atom on average, and a compound carries its elements' errors in proportion.", "A label such as Te1 counts that element's sites, in the structure's order.", "The formation energy is relative to bcc Cs, bcc Na, ω-Ti (lower in r²SCAN+rVV10 than its usual form) and trigonal Te.", "Our list of phases has no other structure of this formula, so none was compared.", "Without spin–orbit coupling, a narrow gap in r²SCAN+rVV10 of a compound of Sb, Te, Hg or Tl can be too wide as well as too narrow."], "caution": "Some of these results are doubtful; see the notes after them.", "structure": {"cell": {"a": 7.904, "b": 14.973, "c": 7.548, "beta": 100.25}, "sites": [["Cs", "4e", 0, 0.2448, 0.25], ["Na", "4e", 0, 0.9249, 0.25], ["Ti", "4e", 0, 0.5529, 0.25], ["Te", "4e", 0, 0.7234, 0.25], ["Te", "8f", 0.2258, 0.4649, 0.501]], "relaxed_in": "r²SCAN+rVV10", "before_relaxation": {"source": "a calculated one, made by putting other elements into a structure from the Materials Project or the Crystallography Open Database and relaxing it with the learned potential PET-OMat", "space_group": "C2/c", "cell": {"a": 8.071, "b": 15.193, "c": 7.658, "beta": 98.67}, "sites": [["Cs", "4e", 0, 0.2461, 0.25], ["Na", "4e", 0, 0.9264, 0.25], ["Ti", "4e", 0, 0.5531, 0.25], ["Te", "4e", 0, 0.7221, 0.25], ["Te", "8f", 0.2227, 0.4686, 0.4979]]}}, "values": {"formation_energy_eV_per_atom": -1.039, "energy_above_hull_meV_per_atom": 20, "cohesive_energy_eV_per_atom": 3.43, "band_gap_eV": 0.61, "gap_is_direct": true, "least_direct_gap_eV": 0.61, "density_g_per_cm3": 4.43, "volume_Å3_per_atom": 36.62, "magnetic_order": "none", "formation_energy_with_spin_orbit_eV_per_atom": -1.035, "band_gap_with_spin_orbit_eV": 0.6, "least_direct_gap_with_spin_orbit_eV": 0.6, "dimensions_of_bonding": 3, "is_polar": false, "nearest_neighbours_Å": {"Ti–Te": 2.55, "Na–Te": 3.02, "Cs–Te": 3.8}, "neighbours": {"Cs": "8 Te at 3.80 to 4.08 Å [distorted CsTe₈ cube]", "Na": "5 Te (1 at 3.02, 2 at 3.08 and 2 at 3.18 Å) [distorted NaTe₅ trigonal bipyramid]", "Ti": "5 Te (1 at 2.55, 2 at 2.70 and 2 at 2.83 Å) [TiTe₅ trigonal bipyramid]", "Te1": "1 Ti at 2.55 Å, 1 Na at 3.02 Å and 4 Cs (2 at 3.80 and 2 at 3.96 Å)", "Te2": "2 Ti at 2.70 and 2.83 Å, 2 Na at 3.08 and 3.18 Å and 2 Cs at 4.05 and 4.08 Å"}, "lowest_mixture_of_other_formulas": [{"formula": "Cs2TiTe3", "space_group": "Cmcm", "share_of_atoms": 0.5, "formation_energy_eV_per_atom": -1.151, "structure_is_by_analogy": true}, {"formula": "Na2Te", "space_group": "Fm-3m", "share_of_atoms": 0.25, "formation_energy_eV_per_atom": -1.104, "structure_is_from": "the Materials Project"}, {"formula": "TiTe2", "space_group": "P-3m1", "share_of_atoms": 0.25, "formation_energy_eV_per_atom": -0.83, "structure_is_from": "the Materials Project"}], "energy_above_that_mixture_meV_per_atom": 20}, "notes_on_the_results": {"notes": ["With a gap as narrow as this crystal's, r²SCAN+rVV10 can put the wrong valley lowest, as it does in Ge.", "Through its 5 Te, Na shares edges with 2 Na and 2 Ti, and corners with 5 Ti. Through its 5 Te, Ti shares edges with 2 Na and 2 Ti, and corners with 5 Na. That count leaves out Cs.", "No moments survive from a start with parallel spins.", "The band gap is direct, at Γ. The conduction bands are as low at the zone-boundary point k = (0, 1, 0), to within 0.01 eV. Here k is in the reciprocal axes of the conventional cell."], "on_the_method": {"known_error": "On compounds with a large volume per atom in our tests, it missed measured formation enthalpies by 0.06 eV per atom and volumes by 1.7% on average. Its competing phases and elements may have used any of our builds. Put on one zero, their energies agreed within 0.13 meV per atom in nine of ten, but about one magnetic run in fifty ended in another state."}}, "run_times": {"relaxation_and_ground_state": ["The learned potential PET-MAD, first guess at the structure, which DFT may not use (12 atoms): 10 s on 4 vCPUs (Intel Xeon).", "r²SCAN+rVV10 single point, 2 runs (12 atoms): 19 s (32 k-points) and 29 s (3×3×3 k-mesh, spin-polarised) on 4 vCPUs (Intel Xeon).", "r²SCAN+rVV10 single point (12 atoms, 128 k-points): 11 s on 16 vCPUs (Intel Xeon).", "r²SCAN+rVV10 relaxation, 2 runs (12 atoms): 13 s (96 k-points, 2 steps) and 22 s (45 k-points, 7 steps) on 16 vCPUs (Intel Xeon).", "r²SCAN+rVV10 single point with band energies, 2 runs (12 atoms, 60 k-points): 14 s (bands at 19 k-points) and 18 s (bands at 94 k-points) on 16 vCPUs (Intel Xeon).", "r²SCAN+rVV10+SOC single point with band energies (12 atoms, 32 k-points, bands at 10 k-points): 37 s on 16 vCPUs (Intel Xeon).", "Together these used 35 vCPU-minutes."]}}